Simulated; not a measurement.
{"formula": "Zr6NiC4", "space_group": "Cmcm", "property": "electric field gradients and quadrupole couplings", "method": {"name": "r²SCAN", "program": "our DFT code", "known_error": "In our tests on 74 crystals, 83 quadrupole couplings of various elements lay typically 10% from the measured ones, and within 25% four times in five, though small ones can be far off."}, "notes": ["The gradients are for atoms at rest. Vzz is the tensor's principal value of largest size. A coupling is the size of eQVzz/h, for the isotope's tabulated quadrupole moment Q (Stone, IAEA, INDC(NDS)-0833, 2021). A site's number counts its element's sites in the structure's order.", "The gradient at Ni is less sure than the known error says. In our repeats of gradients over 0.3 × 10²¹ V/m² that passed our other checks, our DFT code's and VASP's sizes differed by over a quarter at 17 of 48 sites of Ni and 12 of 44 of Ir, against 4% of all others."], "caution": "Some of these results are doubtful; see the notes after them.", "structure": {"cell": {"a": 3.348, "b": 11.097, "c": 17.533}, "sites": [["Zr", "4a", 0, 0, 0], ["Zr", "4c", 0, 0.1663, 0.25], ["Zr", "8f", 0, 0.2759, 0.5786], ["Zr", "8f", 0, 0.4579, 0.1542], ["Ni", "4c", 0, 0.8369, 0.25], ["C", "8f", 0, 0.0894, 0.1234], ["C", "8f", 0, 0.3612, 0.0405]], "relaxed_in": "r²SCAN", "starting_structure": "a guess, made by putting other elements into a known structure and scaling its cell"}, "values": {"sites": {"Zr1": {"Vzz_1e21_V_per_m2": -1.53, "asymmetry": 0.65, "isotope": "91Zr", "quadrupole_coupling_size_MHz": 6.5, "highest_NQR_line_MHz": 1.82}, "Zr2": {"Vzz_1e21_V_per_m2": -12.5, "asymmetry": 0.11, "isotope": "91Zr", "quadrupole_coupling_size_MHz": 53.1, "highest_NQR_line_MHz": 15.9}, "Zr3": {"Vzz_1e21_V_per_m2": 5.5, "asymmetry": 0.0, "isotope": "91Zr", "quadrupole_coupling_size_MHz": 23.4, "highest_NQR_line_MHz": 7.03}, "Zr4": {"Vzz_1e21_V_per_m2": 2.68, "asymmetry": 0.83, "isotope": "91Zr", "quadrupole_coupling_size_MHz": 11.4, "highest_NQR_line_MHz": 3.1}, "Ni": {"Vzz_1e21_V_per_m2": -7.47, "asymmetry": 0.11, "Vzz_axis": "along c", "isotope": "61Ni", "quadrupole_coupling_size_MHz": 29.2, "highest_NQR_line_MHz": 14.7}, "C1": {"Vzz_1e21_V_per_m2": 0.39, "asymmetry": 0.38}, "C2": {"Vzz_1e21_V_per_m2": -0.5, "asymmetry": 0.6}}}, "ground_state": {"method": "r²SCAN", "program": "our DFT code", "energy_above_hull_meV_per_atom": 11, "magnetic_order": "none"}, "notes_on_the_results": {"notes": ["By Löwdin's projections, Ni's d orbitals hold 8.79 electrons, and dxy + dx²−y² − (dxz + dyz)/2 − dz² is −0.04, with z along the axis of Vzz. These counts move charge from anions to cations, so they compare only between sites with like neighbours, and to about 0.03 electron. A positive imbalance makes Vzz more positive, but uneven p orbitals, which aren't counted, often outweigh it.", "At Zr1, Zr2, Zr3, Zr4, C1 and C2, a coarser mesh of k-points may change the gradient by up to a quarter, or by 0.04 × 10²¹ V/m² where it is small.", "Where the asymmetry is near 1, Vzz's sign and axis say little."]}, "run_times": {"this_property": ["Our DFT code, r²SCAN single point with electric field gradients, 2 runs (22 atoms): 23 s (300 k-points) and 63 s (588 k-points) on 16 vCPUs (Intel Xeon).", "Our DFT code, r²SCAN single point (22 atoms, 300 k-points): 21 s on 16 vCPUs (AMD EPYC).", "Together these used 29 vCPU-minutes."]}}